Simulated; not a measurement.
{"series": "recombinative desorption, as the crystal changes (reaction: SiH₃* + H* → SiH₄(g); face: (0001)-2×2 with N adatoms; cover of the other sites: H; site: an adatom and the nearest rest atom)", "what_changes": "the crystal", "about": "These values are gathered from the members' own records, and the series may have further members that aren't given here. A pair of members is compared in the methods that have both. The methods disagree on it if two put it in opposite orders, each by more than any stated margin, and it's otherwise too close to tell if one is within that margin. Signs are counted likewise. A percentage is null where the mean size is within the margin. Agreement between methods doesn't show that they're right.", "quantities": [{"quantity": "the barrier from the lowest earlier minimum on the surface to the saddle, in eV", "methods_and_checks": ["Plane-wave PAW DFT on slabs in the DFT code, with no zero-point terms. A learned potential proposed the structures, r²SCAN+rVV10 converged them, and any other method is a single point on those. This sort of step missed our check against measurements. Against 6 measured barriers to the desorption of H₂ from Si, Ge and diamond, and of HCl and HBr from Ge, with zero-point terms added and the lowest of our mechanisms for each, r²SCAN+rVV10 was off by 0.33 eV on average (15% of their mean size), and too high in 4. On the same structures the error was 0.34 eV (15%) in HSE06-D3(BJ), 0.43 eV (19%) in rev-vdW-DF2, 0.49 eV (21%) in RPBE. Of 8 differences over 0.3 eV between those cases, r²SCAN+rVV10 had the right sign in 8, and was off by 0.63 eV (39%) on average. Most of the references rest on desorption peaks with an assumed prefactor, and are uncertain by about 15%. The largest misses, on diamond, are each for one mechanism. RPBE has no dispersion term, so can put a state that dispersion binds, as it does a large adsorbed molecule, far too high. The methods' agreement is therefore also counted without it."], "members": [{"member": "AlN, at an adatom and the nearest rest atom (N–SiH₃ and Al–H)", "r²SCAN+rVV10": 2.93, "HSE06-D3(BJ)": 2.93, "rev-vdW-DF2": 2.77, "RPBE": 2.76, "ωB97M-V": 3.0}, {"member": "GaN, at an adatom and the nearest rest atom (N–SiH₃ and Ga–H)", "r²SCAN+rVV10": 3.04, "HSE06-D3(BJ)": 3.09, "rev-vdW-DF2": 2.83, "RPBE": 2.77, "ωB97M-V": 3.19}, {"member": "InN, at an adatom and the nearest rest atom (N–SiH₃ and In–H)", "note": "Its own record lists a doubt.", "r²SCAN+rVV10": 2.81, "HSE06-D3(BJ)": 2.95, "rev-vdW-DF2": 2.54, "RPBE": 2.47}], "agreement": {"margin": 0.03, "all methods but RPBE": {"on_each_member's_sign": {"agree": 3, "disagree": 0}, "on_each_pair's_order": {"agree": 2, "disagree": 0, "too_close_to_tell": 1}}, "all methods": {"on_each_member's_sign": {"agree": 3, "disagree": 0}, "on_each_pair's_order": {"agree": 1, "disagree": 0, "too_close_to_tell": 2}}, "HSE06-D3(BJ) against r²SCAN+rVV10": {"on_each_member's_sign": {"agree": 3, "disagree": 0}, "on_each_pair's_order": {"agree": 2, "disagree": 0, "too_close_to_tell": 1}, "mean_difference": 0.0633, "mean_absolute_difference_as_percent_of_the_mean_size": 2.2, "mean_absolute_difference_in_changes_between_members_as_percent_of_their_mean_size": 60.9}, "rev-vdW-DF2 against r²SCAN+rVV10": {"on_each_member's_sign": {"agree": 3, "disagree": 0}, "on_each_pair's_order": {"agree": 3, "disagree": 0}, "mean_difference": -0.213, "mean_absolute_difference_as_percent_of_the_mean_size": 7.3, "mean_absolute_difference_in_changes_between_members_as_percent_of_their_mean_size": 47.8}, "ωB97M-V against r²SCAN+rVV10": {"on_each_member's_sign": {"agree": 2, "disagree": 0}, "on_each_pair's_order": {"agree": 1, "disagree": 0}, "mean_difference": 0.11, "mean_absolute_difference_as_percent_of_the_mean_size": 3.7, "mean_absolute_difference_in_changes_between_members_as_percent_of_their_mean_size": 72.7}, "RPBE against r²SCAN+rVV10": {"on_each_member's_sign": {"agree": 3, "disagree": 0}, "on_each_pair's_order": {"agree": 2, "disagree": 0, "too_close_to_tell": 1}, "mean_difference": -0.26, "mean_absolute_difference_as_percent_of_the_mean_size": 8.9, "mean_absolute_difference_in_changes_between_members_as_percent_of_their_mean_size": 73.9}}}, {"quantity": "the largest rise on the whole way from the reactants to the products, any desorption included, in eV", "methods_and_checks": ["Plane-wave PAW DFT on slabs in the DFT code, with no zero-point terms. A learned potential proposed the structures, r²SCAN+rVV10 converged them, and any other method is a single point on those. This sort of step missed our check against measurements. Against 6 measured barriers to the desorption of H₂ from Si, Ge and diamond, and of HCl and HBr from Ge, with zero-point terms added and the lowest of our mechanisms for each, r²SCAN+rVV10 was off by 0.33 eV on average (15% of their mean size), and too high in 4. On the same structures the error was 0.34 eV (15%) in HSE06-D3(BJ), 0.43 eV (19%) in rev-vdW-DF2, 0.49 eV (21%) in RPBE. Of 8 differences over 0.3 eV between those cases, r²SCAN+rVV10 had the right sign in 8, and was off by 0.63 eV (39%) on average. Most of the references rest on desorption peaks with an assumed prefactor, and are uncertain by about 15%. The largest misses, on diamond, are each for one mechanism. RPBE has no dispersion term, so can put a state that dispersion binds, as it does a large adsorbed molecule, far too high. The methods' agreement is therefore also counted without it."], "members": [{"member": "AlN, at an adatom and the nearest rest atom (N–SiH₃ and Al–H)", "r²SCAN+rVV10": 3.46, "HSE06-D3(BJ)": 3.6, "rev-vdW-DF2": 3.25, "RPBE": 2.78, "ωB97M-V": 3.57}, {"member": "GaN, at an adatom and the nearest rest atom (N–SiH₃ and Ga–H)", "r²SCAN+rVV10": 3.55, "HSE06-D3(BJ)": 3.7, "rev-vdW-DF2": 3.27, "RPBE": 2.77, "ωB97M-V": 3.72}, {"member": "InN, at an adatom and the nearest rest atom (N–SiH₃ and In–H)", "note": "Its own record lists a doubt.", "r²SCAN+rVV10": 3.22, "HSE06-D3(BJ)": 3.48, "rev-vdW-DF2": 2.85, "RPBE": 2.47}], "agreement": {"margin": 0.03, "all methods but RPBE": {"on_each_member's_sign": {"agree": 3, "disagree": 0}, "on_each_pair's_order": {"agree": 2, "disagree": 0, "too_close_to_tell": 1}}, "all methods": {"on_each_member's_sign": {"agree": 3, "disagree": 0}, "on_each_pair's_order": {"agree": 2, "disagree": 0, "too_close_to_tell": 1}}, "HSE06-D3(BJ) against r²SCAN+rVV10": {"on_each_member's_sign": {"agree": 3, "disagree": 0}, "on_each_pair's_order": {"agree": 3, "disagree": 0}, "mean_difference": 0.183, "mean_absolute_difference_as_percent_of_the_mean_size": 5.4, "mean_absolute_difference_in_changes_between_members_as_percent_of_their_mean_size": 36.4}, "rev-vdW-DF2 against r²SCAN+rVV10": {"on_each_member's_sign": {"agree": 3, "disagree": 0}, "on_each_pair's_order": {"agree": 2, "disagree": 0, "too_close_to_tell": 1}, "mean_difference": -0.287, "mean_absolute_difference_as_percent_of_the_mean_size": 8.4, "mean_absolute_difference_in_changes_between_members_as_percent_of_their_mean_size": 48.5}, "ωB97M-V against r²SCAN+rVV10": {"on_each_member's_sign": {"agree": 2, "disagree": 0}, "on_each_pair's_order": {"agree": 1, "disagree": 0}, "mean_difference": 0.14, "mean_absolute_difference_as_percent_of_the_mean_size": 4.0, "mean_absolute_difference_in_changes_between_members_as_percent_of_their_mean_size": 66.7}, "RPBE against r²SCAN+rVV10": {"on_each_member's_sign": {"agree": 3, "disagree": 0}, "on_each_pair's_order": {"agree": 2, "disagree": 0, "too_close_to_tell": 1}, "mean_difference": -0.737, "mean_absolute_difference_as_percent_of_the_mean_size": 21.6, "mean_absolute_difference_in_changes_between_members_as_percent_of_their_mean_size": 30.3}}}, {"quantity": "the reaction energy, in eV", "methods_and_checks": ["Plane-wave PAW DFT on slabs in the DFT code, with no zero-point terms. A learned potential proposed the structures, r²SCAN+rVV10 converged them, and any other method is a single point on those. This sort of step missed our check against measurements. Against 6 measured barriers to the desorption of H₂ from Si, Ge and diamond, and of HCl and HBr from Ge, with zero-point terms added and the lowest of our mechanisms for each, r²SCAN+rVV10 was off by 0.33 eV on average (15% of their mean size), and too high in 4. On the same structures the error was 0.34 eV (15%) in HSE06-D3(BJ), 0.43 eV (19%) in rev-vdW-DF2, 0.49 eV (21%) in RPBE. Of 8 differences over 0.3 eV between those cases, r²SCAN+rVV10 had the right sign in 8, and was off by 0.63 eV (39%) on average. Most of the references rest on desorption peaks with an assumed prefactor, and are uncertain by about 15%. The largest misses, on diamond, are each for one mechanism. RPBE has no dispersion term, so can put a state that dispersion binds, as it does a large adsorbed molecule, far too high. The methods' agreement is therefore also counted without it."], "members": [{"member": "AlN, at an adatom and the nearest rest atom (N–SiH₃ and Al–H)", "r²SCAN+rVV10": 3.46, "HSE06-D3(BJ)": 3.6, "rev-vdW-DF2": 3.25, "RPBE": 2.78, "ωB97M-V": 3.57}, {"member": "GaN, at an adatom and the nearest rest atom (N–SiH₃ and Ga–H)", "r²SCAN+rVV10": 3.55, "HSE06-D3(BJ)": 3.7, "rev-vdW-DF2": 3.27, "RPBE": 2.75, "ωB97M-V": 3.72}, {"member": "InN, at an adatom and the nearest rest atom (N–SiH₃ and In–H)", "note": "Its own record lists a doubt.", "r²SCAN+rVV10": 3.22, "HSE06-D3(BJ)": 3.48, "rev-vdW-DF2": 2.85, "RPBE": 2.39}], "agreement": {"margin": 0.03, "all methods but RPBE": {"on_each_member's_sign": {"agree": 3, "disagree": 0}, "on_each_pair's_order": {"agree": 2, "disagree": 0, "too_close_to_tell": 1}}, "all methods": {"on_each_member's_sign": {"agree": 3, "disagree": 0}, "on_each_pair's_order": {"agree": 2, "disagree": 0, "too_close_to_tell": 1}}, "HSE06-D3(BJ) against r²SCAN+rVV10": {"on_each_member's_sign": {"agree": 3, "disagree": 0}, "on_each_pair's_order": {"agree": 3, "disagree": 0}, "mean_difference": 0.183, "mean_absolute_difference_as_percent_of_the_mean_size": 5.4, "mean_absolute_difference_in_changes_between_members_as_percent_of_their_mean_size": 36.4}, "rev-vdW-DF2 against r²SCAN+rVV10": {"on_each_member's_sign": {"agree": 3, "disagree": 0}, "on_each_pair's_order": {"agree": 2, "disagree": 0, "too_close_to_tell": 1}, "mean_difference": -0.287, "mean_absolute_difference_as_percent_of_the_mean_size": 8.4, "mean_absolute_difference_in_changes_between_members_as_percent_of_their_mean_size": 48.5}, "ωB97M-V against r²SCAN+rVV10": {"on_each_member's_sign": {"agree": 2, "disagree": 0}, "on_each_pair's_order": {"agree": 1, "disagree": 0}, "mean_difference": 0.14, "mean_absolute_difference_as_percent_of_the_mean_size": 4.0, "mean_absolute_difference_in_changes_between_members_as_percent_of_their_mean_size": 66.7}, "RPBE against r²SCAN+rVV10": {"on_each_member's_sign": {"agree": 3, "disagree": 0}, "on_each_pair's_order": {"agree": 2, "disagree": 0, "too_close_to_tell": 1}, "mean_difference": -0.77, "mean_absolute_difference_as_percent_of_the_mean_size": 22.6, "mean_absolute_difference_in_changes_between_members_as_percent_of_their_mean_size": 45.5}}}]}